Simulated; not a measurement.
{"formula": "CoSc7Cl12", "space_group": "R-3", "property": "electric field gradients and quadrupole couplings", "method": {"name": "r²SCAN", "program": "dft", "known_error": "In our tests on 74 crystals, 83 quadrupole couplings of various elements lay typically 10% from the measured ones, and within 25% four times in five, though small ones can be far off."}, "notes": ["The gradients are for atoms at rest. Vzz is the tensor's principal value of largest size. A coupling is the size of eQVzz/h, for the isotope's tabulated quadrupole moment Q (Stone, IAEA, INDC(NDS)-0833, 2021). A site's number counts its element's sites in the structure's order."], "caution": "Some of these results are doubtful; see the notes after them.", "structure": {"cell": {"a": 13.233, "c": 9.245}, "sites": [["Co", "3a", 0, 0, 0], ["Sc", "3b", 0, 0, 0.5], ["Sc", "18f", 0.0433, 0.1657, 0.8555], ["Cl", "18f", 0.0215, 0.5857, 0.6557], ["Cl", "18f", 0.047, 0.17, 0.338]], "relaxed_in": "r²SCAN", "starting_structure": "a calculated one from the Materials Project"}, "values": {"sites": {"Co": {"Vzz_1e21_V_per_m2": -2.0, "asymmetry": 0.0, "isotope": "59Co", "quadrupole_coupling_size_MHz": 20.3, "highest_NQR_line_MHz": 4.35}, "Sc1": {"Vzz_1e21_V_per_m2": 0.152, "asymmetry": 0.0, "isotope": "45Sc", "quadrupole_coupling_size_MHz": 0.807, "highest_NQR_line_MHz": 0.173}, "Sc2": {"Vzz_1e21_V_per_m2": -4.29, "asymmetry": 0.44, "isotope": "45Sc", "quadrupole_coupling_size_MHz": 22.8, "highest_NQR_line_MHz": 4.79}, "Cl1": {"Vzz_1e21_V_per_m2": -5.71, "asymmetry": 0.95, "Vzz_axis": "at 89° to its shortest bond (to Sc)", "isotope": "35Cl", "quadrupole_coupling_size_MHz": 11.3, "highest_NQR_line_MHz": 6.43}, "Cl2": {"Vzz_1e21_V_per_m2": 2.48, "asymmetry": 0.12, "Vzz_axis": "at 20° to its shortest bond (to Sc)", "isotope": "35Cl", "quadrupole_coupling_size_MHz": 4.91, "highest_NQR_line_MHz": 2.46}}}, "ground_state": {"method": "r²SCAN", "program": "dft", "energy_above_hull_meV_per_atom": 0, "magnetic_order": "none"}, "notes_on_the_results": {"notes": ["By Löwdin's projections, Cl1's p orbital along the axis of Vzz holds 1.91 electrons, and the two across it 1.81 each on average; Cl2's p orbital along the axis of Vzz holds 1.79 electrons, and the two across it 1.83 each on average. These counts move charge from anions to cations, so they compare only between sites with like neighbours, and to about 0.03 electron. In our tests an imbalance of under 0.2 electron followed the gradient poorly.", "Where the asymmetry is near 1, Vzz's sign and axis say little.", "The remaining notes are on the crystal's structure and ground state.", "In r²SCAN, a gap as narrow as this crystal's is often half the real one, or less."]}, "run_times": {"this_property": ["r²SCAN single point with electric field gradients (20 atoms, 100 k-points): 9 s on 16 vCPUs (AMD EPYC).", "r²SCAN single point (20 atoms, 100 k-points): 12 s on 16 vCPUs (AMD EPYC).", "Together these used 5.6 vCPU-minutes."]}}